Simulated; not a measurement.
{"material": "amorphous B₂Si₂O₇ on monolayer MoTe₂", "family": "amorphous insulators on monolayer channels", "design": {"channel": "MoTe2", "host": "Si", "guest": "B", "share": 0.5, "nitrogen": 0}, "what": "one periodic stack of amorphous B₂Si₂O₇ and monolayer MoTe₂, with two interfaces", "formula": "Mo12B30H8O109Si30Te24", "method": "A stack is periodic, with one perfect trigonal prismatic sheet of 12 formula units between the two faces of a film of the insulator. The film was melted and quenched alone by the learned potential PET-MAD, with every mass set to 25 u, and four hydrogens on each face, which extra anions balance (two H₂O in an oxide). Restraints kept it within 21 Å, the anions apart, and each hydrogen on an anion near its face. That potential, with D3's dispersion, laid the sheet on the film and set the stack's height. Then r²SCAN+rVV10 relaxed its atoms for up to about eight steps at Γ, and r²SCAN at one other k-point lined up the sheet and the film's middle by the potentials at their atoms. The insulator's edges are medians over 6 cells of the glass alone, which PET-MAD quenched and r²SCAN relaxed. They are from PBE0 with 1/ε∞ of exact exchange, in one snapshot of PET-MAD's zero-point and 300 K vibrations. The sheet is cut from the 2H crystal, as r²SCAN+rVV10 relaxes that. Its edges are the free sheet's in HSE06, each moved as spin–orbit coupling moves r²SCAN's. The code is our DFT code, but for the crystal, the spin–orbit shifts and the glass's ε∞, which are VASP's.", "check_against_measurements": {"summary": "This method failed its check, against 20 barriers for holes by photoemission on MoS₂ and WS₂ of one or more layers. A change of insulator was 1.31 eV off (root mean square), where 0.5 was allowed and predicting no change gives 1.28. The values were 1.0 eV off, and the worst, one each of TiO₂ and ZnO, 2.5 eV. Three changes of channel on silica were 0.95 eV off, against 0.57. Six conduction edges by internal photoemission were from 0.4 eV too low to 1.4 eV too high. These figures are from before hydrogen was tethered to the anions in the melt. The channel's gap, which the barrier for electrons subtracts, is unchecked, as are the density, the permittivity and the bonds.", "properties": {}}, "caveats": ["The barriers rest on the dipoles of the film's faces, which the potential and the assumed amount of hydrogen set, and the standard errors leave that out. The potential feels no long-range field, and nothing keeps a film unpolarised. So a stack's barriers are for the film's middle, between faces whose own can differ by 2 eV. An insulator that is grown on a sheet may meet it quite differently, and its screening of the sheet's gap isn't included.", "A stack has a gap if r²SCAN gives it over 0.3 eV at its one k-point. The others are averaged in, and the mean is unsound if they are the majority.", "By our own rule, a cell is partly crystallised if its cations' strongest Bragg peak is over half a perfect crystal's. Glassy ones have 0.15 to 0.4 of it, and some lie between.", "The hybrid's gaps of these glasses can miss those of real films by about 2 eV either way. Silica's is 9.9 eV against a measured 8.9 (Afanas'ev and Stesmans, 2000).", "The quick quench leaves defects in some films, such as molecules of water, or silicon with under four anions."], "against_photoemission": "This very pair wasn't compared. In the check's SiO₂ on multilayer MoTe₂, the insulator's conduction edge over the channel's valence edge is 0.28 eV below one group's measured value. This design may miss by another amount.", "this_stack": {"electron_barrier_ev": 2.273, "hole_barrier_ev": 6.779, "r2scan_gap_at_one_k_point_ev": 1.532}, "mean_of_all_stacks": {"electron_barrier_ev": 2.542, "hole_barrier_ev": 6.511, "percent_with_a_gap": 100.0}, "partly_crystallised": false, "strongest_bragg_peak_of_the_cations": 0.155, "closest_pair_across_without_hydrogen": {"atoms": "Te–O", "angstrom": 3.27}, "hydrogens_on_no_anion": 0, "oxygens_with_two_or_more_hydrogens": 1, "silicons_with_under_four_anions": 0, "quench_ps": 13.8, "structure_from_learned_potential": {"lattice_angstrom": [[12.271, 0.0, 0.0], [-6.135, 10.627, 0.0], [0.0, 0.0, 28.28]], "sites_fractional": [["Mo", 0.1804, 0.6678, 0.0551], ["Te", 0.8464, 0.3348, 0.9921], ["Te", 0.8455, 0.3342, 0.1184], ["Mo", 0.3467, 0.0016, 0.0535], ["Te", 0.0141, 0.6673, 0.9921], ["Te", 0.0133, 0.6689, 0.1185], ["Mo", 0.1801, 0.1688, 0.054], ["Te", 0.8462, 0.8347, 0.9909], ["Te", 0.8462, 0.8346, 0.1178], ["Mo", 0.3465, 0.5014, 0.0539], ["Te", 0.0128, 0.1698, 0.9915], ["Te", 0.0138, 0.1683, 0.1179], ["Mo", 0.5132, 0.8351, 0.0539], ["Te", 0.1792, 0.5013, 0.9909], ["Te", 0.1815, 0.5015, 0.1186], ["Mo", 0.5134, 0.3348, 0.0536], ["Te", 0.1787, 0.0017, 0.9905], ["Te", 0.1813, 0.0018, 0.1167], ["Mo", 0.6798, 0.668, 0.0541], ["Te", 0.3463, 0.3348, 0.9899], ["Te", 0.3477, 0.3349, 0.1169], ["Mo", 0.8463, 0.0016, 0.0546], ["Te", 0.5133, 0.6679, 0.9902], ["Te", 0.5132, 0.6688, 0.117], ["Mo", 0.6788, 0.1674, 0.0547], ["Te", 0.3452, 0.8332, 0.9904], ["Te", 0.3473, 0.8361, 0.1177], ["Mo", 0.8457, 0.5018, 0.0552], ["Te", 0.5135, 0.168, 0.9899], ["Te", 0.5119, 0.168, 0.1174], ["Mo", 0.0128, 0.8349, 0.0545], ["Te", 0.6802, 0.5017, 0.9904], ["Te", 0.6776, 0.501, 0.118], ["Mo", 0.0138, 0.336, 0.0553], ["Te", 0.68, 0.0016, 0.9907], ["Te", 0.6792, 0.0007, 0.1181], ["Si", 0.5661, 0.1982, 0.5844], ["B", 0.2638, 0.2931, 0.4114], ["O", 0.5139, 0.6344, 0.7806], ["B", 0.7887, 0.4356, 0.2783], ["O", 0.4704, 0.5706, 0.6928], ["O", 0.0705, 0.8589, 0.8012], ["B", 0.1233, 0.6014, 0.544], ["O", 0.458, 0.7725, 0.7174], ["O", 0.0929, 0.5954, 0.2464], ["Si", 0.598, 0.971, 0.3989], ["O", 0.1485, 0.931, 0.3243], ["O", 0.616, 0.3225, 0.868], ["O", 0.5821, 0.9519, 0.653], ["O", 0.7563, 0.8929, 0.8028], ["Si", 0.1236, 0.8137, 0.5403], ["O", 0.1701, 0.8442, 0.4858], ["O", 0.0682, 0.0203, 0.467], ["O", 0.8597, 0.6599, 0.8976], ["O", 0.0554, 0.1831, 0.2822], ["O", 0.5266, 0.2991, 0.782], ["B", 0.9039, 0.3783, 0.6885], ["O", 0.0512, 0.3297, 0.3499], ["O", 0.0681, 0.7598, 0.2708], ["O", 0.9385, 0.8762, 0.4072], ["O", 0.8786, 0.8955, 0.8751], ["Si", 0.343, 0.2951, 0.3234], ["O", 0.2312, 0.3196, 0.2212], ["B", 0.4822, 0.1124, 0.7128], ["O", 0.4136, 0.1237, 0.5774], ["B", 0.9508, 0.4315, 0.8735], ["Si", 0.3147, 0.4516, 0.25], ["Si", 0.5313, 0.6929, 0.727], ["O", 0.1858, 0.3245, 0.5734], ["B", 0.0549, 0.8441, 0.298], ["B", 0.6604, 0.0432, 0.6224], ["Si", 0.5054, 0.3219, 0.8347], ["O", 0.8325, 0.8976, 0.2332], ["O", 0.7191, 0.1981, 0.8684], ["O", 0.8126, 0.4102, 0.6868], ["O", 0.1572, 0.5204, 0.5576], ["O", 0.3866, 0.3481, 0.7379], ["Si", 0.5187, 0.59, 0.8343], ["B", 0.9649, 0.2278, 0.4811], ["O", 0.3361, 0.8029, 0.4759], ["O", 0.9638, 0.3078, 0.5886], ["O", 0.0355, 0.1814, 0.6406], ["Si", 0.3497, 0.4309, 0.7055], ["Si", 0.9152, 0.2012, 0.631], ["O", 0.6033, 0.4643, 0.5398], ["O", 0.644, 0.9838, 0.7447], ["B", 0.7188, 0.3106, 0.8696], ["O", 0.8526, 0.077, 0.8833], ["Si", 0.6073, 0.3413, 0.3555], ["Si", 0.6582, 0.3248, 0.6811], ["Si", 0.7438, 0.9349, 0.7499], ["B", 0.8226, 0.7899, 0.3893], ["O", 0.9633, 0.3271, 0.8725], ["B", 0.7781, 0.1546, 0.3436], ["O", 0.8472, 0.9413, 0.4644], ["O", 0.8876, 0.5658, 0.4384], ["O", 0.3499, 0.0527, 0.3569], ["O", 0.5408, 0.8204, 0.3929], ["O", 0.3216, 0.9041, 0.2985], ["O", 0.2417, 0.5315, 0.2507], ["B", 0.0126, 0.6315, 0.2646], ["O", 0.4123, 0.5975, 0.8666], ["O", 0.4132, 0.1686, 0.7176], ["O", 0.9751, 0.6362, 0.7991], ["O", 0.023, 0.4592, 0.7054], ["O", 0.7482, 0.3583, 0.2401], ["O", 0.1054, 0.062, 0.217], ["B", 0.8843, 0.8721, 0.2648], ["Si", 0.7845, 0.8004, 0.8345], ["O", 0.8092, 0.4922, 0.5362], ["B", 0.4755, 0.3014, 0.7349], ["O", 0.8693, 0.1387, 0.5074], ["O", 0.6332, 0.2869, 0.5376], ["O", 0.3321, 0.4149, 0.3035], ["O", 0.0569, 0.3346, 0.5008], ["O", 0.5845, 0.3856, 0.7054], ["O", 0.8205, 0.2489, 0.3774], ["Si", 0.9949, 0.2672, 0.2982], ["O", 0.0075, 0.4432, 0.4223], ["Si", 0.2042, 0.8934, 0.8248], ["O", 0.6212, 0.305, 0.6248], ["O", 0.3431, 0.6235, 0.448], ["B", 0.6025, 0.754, 0.3905], ["O", 0.281, 0.3545, 0.6573], ["O", 0.1448, 0.6854, 0.4322], ["O", 0.6544, 0.6913, 0.8568], ["B", 0.1803, 0.1246, 0.478], ["B", 0.3888, 0.7268, 0.4763], ["B", 0.9626, 0.742, 0.8008], ["O", 0.2222, 0.1484, 0.6081], ["O", 0.5647, 0.2, 0.3722], ["O", 0.4358, 0.9829, 0.7152], ["O", 0.0309, 0.281, 0.7546], ["O", 0.3113, 0.4205, 0.4081], ["O", 0.6854, 0.9091, 0.5289], ["O", 0.6824, 0.8013, 0.7199], ["O", 0.4468, 0.5315, 0.222], ["O", 0.6278, 0.6943, 0.5352], ["O", 0.6792, 0.0397, 0.3518], ["O", 0.4814, 0.7542, 0.5079], ["O", 0.9699, 0.2147, 0.4329], ["B", 0.922, 0.1711, 0.7631], ["B", 0.9283, 0.0228, 0.8796], ["Si", 0.1662, 0.1857, 0.2501], ["O", 0.6795, 0.0149, 0.4472], ["O", 0.3768, 0.2026, 0.8585], ["O", 0.6556, 0.4294, 0.4025], ["O", 0.1718, 0.7185, 0.5607], ["B", 0.6789, 0.4126, 0.5389], ["O", 0.5362, 0.628, 0.4003], ["Si", 0.0883, 0.3661, 0.5562], ["O", 0.8483, 0.1698, 0.8004], ["Si", 0.8454, 0.1892, 0.8561], ["O", 0.023, 0.3798, 0.2615], ["O", 0.1737, 0.9345, 0.5725], ["Si", 0.0925, 0.62, 0.8184], ["O", 0.9677, 0.7162, 0.5408], ["O", 0.7297, 0.8188, 0.3813], ["B", 0.3184, 0.0802, 0.847], ["O", 0.1231, 0.5296, 0.7868], ["O", 0.6151, 0.0998, 0.5922], ["O", 0.8775, 0.2604, 0.6746], ["O", 0.8825, 0.0608, 0.7383], ["B", 0.5973, 0.7848, 0.5244], ["Si", 0.7682, 0.0013, 0.4866], ["O", 0.8914, 0.5558, 0.2772], ["O", 0.4903, 0.3442, 0.3308], ["O", 0.0171, 0.5634, 0.5085], ["O", 0.8492, 0.7356, 0.8033], ["O", 0.6109, 0.1836, 0.7017], ["O", 0.2623, 0.2322, 0.371], ["B", 0.1184, 0.5001, 0.2532], ["O", 0.5008, 0.4506, 0.8423], ["O", 0.2084, 0.7634, 0.8282], ["O", 0.7855, 0.0742, 0.6187], ["O", 0.2245, 0.2346, 0.4534], ["Si", 0.1069, 0.4321, 0.7436], ["Si", 0.1821, 0.2507, 0.6222], ["B", 0.9539, 0.9516, 0.4455], ["O", 0.7999, 0.6703, 0.3802], ["Si", 0.4133, 0.5452, 0.4344], ["O", 0.22, 0.9813, 0.8733], ["O", 0.7243, 0.3958, 0.3195], ["B", 0.2736, 0.9601, 0.3261], ["B", 0.2212, 0.7814, 0.4629], ["Si", 0.0144, 0.563, 0.4461], ["B", 0.4639, 0.0812, 0.3754], ["O", 0.2462, 0.4633, 0.7296], ["Si", 0.2693, 0.0879, 0.5684], ["O", 0.8338, 0.4217, 0.8749], ["B", 0.9182, 0.5938, 0.5295], ["Si", 0.9648, 0.3119, 0.3956], ["O", 0.9409, 0.8457, 0.2978], ["O", 0.4661, 0.5087, 0.4805], ["O", 0.0524, 0.5501, 0.8701], ["Si", 0.6013, 0.5695, 0.5062], ["O", 0.277, 0.1878, 0.2822], ["O", 0.055, 0.0994, 0.883], ["O", 0.4775, 0.9916, 0.3991], ["O", 0.3306, 0.0215, 0.8065], ["O", 0.7127, 0.6083, 0.4671], ["Si", 0.7602, 0.5659, 0.4211], ["O", 0.2512, 0.1266, 0.5154], ["Si", 0.5272, 0.9243, 0.7071], ["O", 0.8444, 0.1754, 0.3023], ["H", 0.2598, 0.8399, 0.2781], ["H", 0.8043, 0.3881, 0.2134], ["H", 0.016, 0.0252, 0.2107], ["H", 0.4993, 0.6186, 0.2302], ["H", 0.1013, 0.0545, 0.8801], ["H", 0.8404, 0.5771, 0.8865], ["H", 0.9495, 0.7049, 0.9018], ["H", 0.3263, 0.5369, 0.8594]]}, "structure_after_r2scan": {"lattice_angstrom": [[12.271, 0.0, 0.0], [-6.135, 10.627, 0.0], [0.0, 0.0, 28.28]], "sites_fractional": [["Mo", 0.2402, 0.7195, 0.0564], ["Te", 0.9061, 0.3878, 0.9941], ["Te", 0.9063, 0.3883, 0.1199], ["Mo", 0.4069, 0.0537, 0.0557], ["Te", 0.0744, 0.7209, 0.9934], ["Te", 0.0735, 0.7216, 0.1199], ["Mo", 0.2391, 0.2202, 0.0558], ["Te", 0.9061, 0.8866, 0.9932], ["Te", 0.9076, 0.8872, 0.1192], ["Mo", 0.406, 0.5534, 0.0559], ["Te", 0.0721, 0.2215, 0.9925], ["Te", 0.0724, 0.2198, 0.1197], ["Mo", 0.5725, 0.8864, 0.0568], ["Te", 0.239, 0.5529, 0.9923], ["Te", 0.2406, 0.5537, 0.12], ["Mo", 0.5736, 0.3867, 0.0562], ["Te", 0.2404, 0.0552, 0.9919], ["Te", 0.2426, 0.055, 0.119], ["Mo", 0.7387, 0.719, 0.0565], ["Te", 0.4065, 0.3867, 0.9921], ["Te", 0.4065, 0.3861, 0.1189], ["Mo", 0.9054, 0.0542, 0.0564], ["Te", 0.5732, 0.7205, 0.9923], ["Te", 0.5719, 0.7191, 0.1198], ["Mo", 0.7385, 0.2196, 0.0572], ["Te", 0.4065, 0.886, 0.9924], ["Te", 0.4059, 0.8872, 0.1199], ["Mo", 0.9049, 0.5552, 0.0567], ["Te", 0.5742, 0.2206, 0.9925], ["Te", 0.5716, 0.2196, 0.1202], ["Mo", 0.0754, 0.8889, 0.056], ["Te", 0.7382, 0.5532, 0.9926], ["Te", 0.738, 0.5531, 0.1206], ["Mo", 0.0739, 0.3879, 0.0568], ["Te", 0.7378, 0.0537, 0.9936], ["Te", 0.739, 0.053, 0.1206], ["Si", 0.5474, 0.1887, 0.5848], ["B", 0.2614, 0.2958, 0.4153], ["O", 0.4793, 0.619, 0.7798], ["B", 0.8009, 0.4276, 0.2808], ["O", 0.4385, 0.5532, 0.6922], ["O", 0.0311, 0.8367, 0.8024], ["B", 0.1158, 0.5907, 0.5461], ["O", 0.4238, 0.7543, 0.7146], ["O", 0.1066, 0.5978, 0.2515], ["Si", 0.6013, 0.9664, 0.3944], ["O", 0.1454, 0.9261, 0.3281], ["O", 0.5821, 0.3049, 0.8654], ["O", 0.5617, 0.9379, 0.6532], ["O", 0.7267, 0.8738, 0.801], ["Si", 0.1126, 0.8004, 0.5424], ["O", 0.1664, 0.8342, 0.4888], ["O", 0.0749, 0.0166, 0.4558], ["O", 0.8821, 0.6602, 0.8883], ["O", 0.0641, 0.1826, 0.2817], ["O", 0.4909, 0.2764, 0.7798], ["B", 0.876, 0.3639, 0.6869], ["O", 0.0546, 0.3331, 0.3463], ["O", 0.0643, 0.75, 0.277], ["O", 0.9373, 0.866, 0.4004], ["O", 0.8394, 0.8723, 0.8751], ["Si", 0.346, 0.2941, 0.3278], ["O", 0.2505, 0.3189, 0.2241], ["B", 0.452, 0.0959, 0.7102], ["O", 0.395, 0.1188, 0.5774], ["B", 0.9156, 0.4102, 0.8722], ["Si", 0.3287, 0.4523, 0.2527], ["Si", 0.4974, 0.6757, 0.7265], ["O", 0.158, 0.2998, 0.5711], ["B", 0.0518, 0.8384, 0.3013], ["B", 0.6363, 0.0286, 0.6222], ["Si", 0.4704, 0.3013, 0.8327], ["O", 0.8343, 0.901, 0.2357], ["O", 0.6832, 0.1782, 0.8654], ["O", 0.7854, 0.3968, 0.6893], ["O", 0.1446, 0.5069, 0.5609], ["O", 0.3534, 0.3283, 0.7361], ["Si", 0.4826, 0.5696, 0.8333], ["B", 0.9655, 0.2276, 0.477], ["O", 0.3403, 0.8029, 0.4831], ["O", 0.9404, 0.2929, 0.5853], ["O", 0.0084, 0.1678, 0.6398], ["Si", 0.3185, 0.4139, 0.7049], ["Si", 0.8889, 0.1876, 0.6286], ["O", 0.6064, 0.462, 0.5394], ["O", 0.6074, 0.9624, 0.7458], ["B", 0.6842, 0.2912, 0.8681], ["O", 0.8157, 0.0552, 0.8811], ["Si", 0.6109, 0.3332, 0.3565], ["Si", 0.632, 0.3117, 0.682], ["Si", 0.71, 0.9158, 0.7492], ["B", 0.8205, 0.7796, 0.3835], ["O", 0.9274, 0.3055, 0.8698], ["B", 0.782, 0.153, 0.3396], ["O", 0.8533, 0.9341, 0.4594], ["O", 0.9034, 0.5807, 0.4374], ["O", 0.3461, 0.0459, 0.362], ["O", 0.5436, 0.8164, 0.3871], ["O", 0.3195, 0.8966, 0.3049], ["O", 0.2517, 0.5285, 0.2517], ["B", 0.0218, 0.6235, 0.2725], ["O", 0.3747, 0.5749, 0.8646], ["O", 0.3819, 0.1514, 0.7137], ["O", 0.941, 0.6141, 0.7959], ["O", 0.9974, 0.4419, 0.7015], ["O", 0.7755, 0.3701, 0.2383], ["O", 0.1207, 0.0563, 0.2216], ["B", 0.8849, 0.872, 0.2663], ["Si", 0.7501, 0.7788, 0.8338], ["O", 0.8044, 0.4727, 0.5311], ["B", 0.4431, 0.2827, 0.7335], ["O", 0.875, 0.1315, 0.5027], ["O", 0.6187, 0.2744, 0.5377], ["O", 0.3361, 0.4128, 0.3073], ["O", 0.0463, 0.3367, 0.4988], ["O", 0.5538, 0.3698, 0.7044], ["O", 0.8226, 0.2465, 0.3739], ["Si", 0.0016, 0.2662, 0.2946], ["O", 0.0066, 0.4445, 0.4182], ["Si", 0.1657, 0.8721, 0.8251], ["O", 0.6039, 0.2957, 0.6247], ["O", 0.3578, 0.6342, 0.4505], ["B", 0.6027, 0.7477, 0.3857], ["O", 0.2538, 0.3415, 0.6552], ["O", 0.1572, 0.6824, 0.4352], ["O", 0.6187, 0.6703, 0.8553], ["B", 0.1732, 0.1192, 0.4766], ["B", 0.3957, 0.7289, 0.4825], ["B", 0.9256, 0.7179, 0.8019], ["O", 0.1953, 0.1301, 0.6093], ["O", 0.5635, 0.1919, 0.3745], ["O", 0.4057, 0.9667, 0.7112], ["O", 0.9939, 0.2623, 0.7518], ["O", 0.3047, 0.4227, 0.4122], ["O", 0.6929, 0.9066, 0.5241], ["O", 0.6476, 0.7838, 0.7181], ["O", 0.4696, 0.5398, 0.2336], ["O", 0.6391, 0.6943, 0.5328], ["O", 0.6802, 0.0388, 0.3476], ["O", 0.4818, 0.7494, 0.5164], ["O", 0.9755, 0.2186, 0.4291], ["B", 0.886, 0.1516, 0.7612], ["B", 0.8906, 0.0001, 0.8793], ["Si", 0.1786, 0.1842, 0.2519], ["O", 0.6866, 0.008, 0.442], ["O", 0.3417, 0.1828, 0.856], ["O", 0.675, 0.421, 0.4031], ["O", 0.1605, 0.7062, 0.5636], ["B", 0.6731, 0.401, 0.5374], ["O", 0.5361, 0.6237, 0.3987], ["Si", 0.0689, 0.353, 0.5554], ["O", 0.8133, 0.148, 0.7985], ["Si", 0.8091, 0.1679, 0.8545], ["O", 0.032, 0.378, 0.2575], ["O", 0.1581, 0.9206, 0.5744], ["Si", 0.0571, 0.5994, 0.8173], ["O", 0.9569, 0.7, 0.54], ["O", 0.7293, 0.8103, 0.3755], ["B", 0.2818, 0.0601, 0.8452], ["O", 0.0882, 0.5104, 0.7845], ["O", 0.5881, 0.0844, 0.5928], ["O", 0.8444, 0.2469, 0.6698], ["O", 0.8458, 0.0425, 0.735], ["B", 0.6039, 0.7822, 0.5247], ["Si", 0.7751, 0.9949, 0.4814], ["O", 0.91, 0.538, 0.2919], ["O", 0.4924, 0.3437, 0.3381], ["O", 0.0161, 0.5547, 0.5077], ["O", 0.8107, 0.7096, 0.8033], ["O", 0.582, 0.1686, 0.7013], ["O", 0.2645, 0.2349, 0.3758], ["B", 0.1298, 0.4996, 0.2532], ["O", 0.4641, 0.4296, 0.8384], ["O", 0.1728, 0.7433, 0.8269], ["O", 0.761, 0.0594, 0.6157], ["O", 0.2212, 0.237, 0.4576], ["Si", 0.0749, 0.4136, 0.7424], ["Si", 0.1548, 0.2333, 0.622], ["B", 0.9575, 0.9438, 0.4382], ["O", 0.7944, 0.6582, 0.3768], ["Si", 0.417, 0.5475, 0.4348], ["O", 0.1872, 0.9622, 0.873], ["O", 0.7121, 0.373, 0.3153], ["B", 0.2694, 0.9534, 0.3309], ["B", 0.2257, 0.7774, 0.4673], ["Si", 0.0216, 0.5631, 0.4457], ["B", 0.4624, 0.0738, 0.3777], ["O", 0.2138, 0.4426, 0.7289], ["Si", 0.2485, 0.0749, 0.5699], ["O", 0.799, 0.4014, 0.8748], ["B", 0.9112, 0.5793, 0.5272], ["Si", 0.9674, 0.3141, 0.3915], ["O", 0.9398, 0.8423, 0.2994], ["O", 0.4725, 0.5091, 0.4796], ["O", 0.0183, 0.5281, 0.8683], ["Si", 0.6078, 0.5671, 0.505], ["O", 0.2828, 0.1843, 0.2878], ["O", 0.0172, 0.0762, 0.8834], ["O", 0.4793, 0.9834, 0.3991], ["O", 0.289, 0.9996, 0.804], ["O", 0.7165, 0.6014, 0.4654], ["Si", 0.7685, 0.5626, 0.4197], ["O", 0.2272, 0.1096, 0.517], ["Si", 0.4966, 0.9066, 0.706], ["O", 0.8507, 0.1737, 0.2993], ["H", 0.2615, 0.8342, 0.283], ["H", 0.8399, 0.4067, 0.2144], ["H", 0.0398, 0.0267, 0.2064], ["H", 0.4899, 0.6079, 0.2117], ["H", 0.0619, 0.0295, 0.8817], ["H", 0.8348, 0.5699, 0.8826], ["H", 0.9467, 0.6683, 0.9099], ["H", 0.3039, 0.4965, 0.8745]]}, "definitions": "The barrier for holes is the channel's valence edge less the insulator's, and that for electrons is the insulator's conduction edge less the channel's. By our own rule, the glass's valence edge passes over one filled level for every 20 anions, which in oxides usually puts it 0.2 to 0.7 eV under the highest, and with nitrogen can put it further. Its conduction edge passes over up to as many empty levels that are spread over fewer than ten atoms.", "run_times": ["r²SCAN and HSE06 on the channel in our DFT code, 2 runs (3 to 12 atoms): 17 to 235 s each on 16 vCPUs (AMD EPYC, Intel Xeon).", "melt, quench and vibrations of the glass with PET-MAD, 6 runs (121 atoms): 1,122 to 1,188 s each on 4 vCPUs (Intel Xeon).", "r²SCAN relaxation of the glass in our DFT code, 6 runs (121 atoms): 136 to 361 s each on 16 vCPUs (AMD EPYC, Intel Xeon).", "levels of the glass in our DFT code, once with HSE06 and twice with dielectric-dependent PBE0, 6 runs (121 atoms): 180 to 384 s each on 16 vCPUs (AMD EPYC, Intel Xeon).", "melt and quench of the film with PET-MAD, 16 runs (177 atoms): 1,316 to 3,251 s each on 4 vCPUs (AMD EPYC, Intel Xeon).", "relaxation of the sheet on the film with PET-MAD and D3, 16 runs (213 atoms): 492 to 1,033 s each on 4 vCPUs (AMD EPYC, Intel Xeon).", "r²SCAN+rVV10 relaxation of the stack in our DFT code, 16 runs (213 atoms): 92 to 293 s each on 16 vCPUs (AMD EPYC, Intel Xeon)."]}